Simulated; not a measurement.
{"material": "amorphous SiO₂/largely crystalline HfO₂ with an oxide layer of Nb", "family": "dipole layers between amorphous silica and largely crystalline hafnia", "design": {"dopant": "Nb", "codopant": null, "share": 50}, "added_cations_1e14_per_cm2": {"Nb": 7.26}, "method": "Learned potentials made this structure. NEP89 quenched the two films, and PET-MAD relaxed them, and then, with every mass set to 25 u, melted the middle of the stack at 5000 K, held it at 3200 K for 4.5 ps, cooled it to 1400 K in 9 ps and then to 100 K, and relaxed it. r²SCAN at 500 eV (PAW, Γ point, dipole correction) then relaxed it for up to 12 steps, towards 0.12 eV/Å. Atoms tagged 0 stayed where the potentials put them, and those tagged 2 moved as one body. The undoped stacks' and crystalline oxides' values were calculated beforehand in the DFT code, with the same PAW files. A threshold shift is the vacuum step of a blank, which is the same stack with a layer of HfO₂, less this stack's.", "check_against_measurements": "This method missed its check: for six elements, differences between mean shifts were 0.32 V off, where 0.25 was allowed and predicting no change gives 0.44. That supports a large change's direction, and not its size. The other quantities are unchecked. No measured shift was compared for Nb.", "limits": "There is no silicon channel, gate metal or fixed charge, and the layer was put at the interface by hand. The potentials have no explicit long-range electrostatics. PET-MAD's energies favour large dipoles more than r²SCAN's do, so it probably exaggerates differences between layers. The slab's free faces can set its gap. The melt's height is fixed by an assumed volume for each oxide, which the added thickness mostly repeats.", "note": "This is one small glass. Its step scatters from glass to glass by 0.6 to 1.2 V, depending on the layer, so only the mean of many is a prediction. A state's shares are as the DFT code divides it among the atoms, and another division would give other shares.", "zero_of_the_shifts": "The blank only adds HfO₂ to HfO₂, which should shift nothing, yet its vacuum step lies 0.26 ± 0.05 V from that of the stack with no layer, for an unknown cause. So the zero of these shifts is unsure by about that much, and those from the blank were mostly more negative than the measured ones. This layer's mean shift is negative from the blank and positive from the stack with no layer, so the calculation doesn't show which way it moves a threshold.", "threshold_shift_of_all_cells_V": {"mean": -0.194, "standard_error": 0.054, "cells": 128, "mean_from_the_stack_with_no_layer": 0.071}, "r2SCAN": {"vacuum_step_hafnia_less_silica_eV": -1.349, "slab_gap_eV": 3.486, "highest_filled_state_shares": {"O": 0.95, "Si": 0.0, "Hf": 0.04, "Nb": 0.01}, "lowest_empty_state_shares": {"O": 0.3, "Si": 0.0, "Hf": 0.04, "Nb": 0.66}, "threshold_shift_V": -0.065, "largest_force_left_eV_per_angstrom": 0.091, "dopants": {"Nb": {"effective_coordination_number": 4.63, "oxygen_bond_angstrom": 1.921, "share_of_its_oxygens_on_Si": 0.19, "share_of_its_oxygens_on_Hf": 0.53}}, "Si_O_Si_bridges": 45, "oxygens_on_one_Si": 6, "O_O_bonds": 0}, "structure_from_the_learned_potentials": {"cell_angstrom": [10.5, 10.5, 30.0], "elements": "O O O O O Si Si O Si Si Si O Si Si O O O Si O Si Si O O Si Si Si O O O O O Si O O O O O O O O Si O O O Si O O O O O O O O Si O O O Si Si O Si Si Si O Si O Si O O O O O Hf O O O Hf O Hf O O O O O O O Hf O O O Hf Hf O O O O Hf O O O O O O Hf Hf O Hf O Hf O O Hf O O Hf Hf O O Hf O Hf O Hf O Hf O Hf O O Hf O Hf O O Hf O O O O O O O Hf Hf Nb O O O O O O O O O O O Nb Nb Nb O Nb O O Nb O O O O Nb Nb O O", "tags": "1010110000001111001011010011000100110011101000010101110010110100101101102112222212121122122122212121111111122221112221122112111222121212212112111111111111111111111111111111", "positions_angstrom": [[10.073, 7.391, 10.976], [6.463, 9.793, 5.37], [8.301, 5.938, 12.312], [7.145, 3.904, 5.751], [5.671, 5.147, 12.385], [9.359, 0.77, 9.152], [5.062, 9.721, 6.208], [4.737, 3.018, 6.294], [2.286, 0.317, 6.288], [1.471, 7.931, 7.557], [6.609, 5.971, 8.644], [3.157, 4.156, 8.024], [2.018, 5.305, 12.16], [9.655, 5.854, 11.405], [1.258, 8.11, 9.137], [3.15, 4.197, 12.608], [5.326, 6.929, 8.269], [5.747, 4.28, 6.486], [2.094, 6.301, 13.466], [3.699, 2.698, 7.484], [0.39, 8.678, 10.365], [4.903, 2.783, 11.218], [3.79, 0.089, 5.652], [4.724, 3.843, 12.454], [8.681, 3.822, 6.319], [6.807, 9.943, 8.638], [9.933, 9.936, 9.92], [4.124, 8.83, 11.577], [4.597, 8.189, 6.099], [6.177, 4.528, 8.037], [0.676, 4.201, 8.663], [3.85, 2.042, 10.193], [8.748, 3.639, 7.939], [8.982, 10.395, 5.431], [0.398, 5.066, 12.105], [6.747, 5.983, 10.214], [1.889, 9.407, 7.0], [8.011, 6.479, 7.923], [9.765, 2.192, 9.852], [7.72, 0.705, 9.133], [2.156, 4.272, 9.335], [4.516, 2.015, 8.703], [2.835, 0.059, 13.198], [9.978, 0.842, 7.647], [9.97, 1.032, 6.032], [5.452, 10.163, 7.748], [8.366, 7.775, 5.608], [2.465, 2.893, 10.149], [2.732, 6.909, 7.305], [1.485, 9.264, 11.412], [0.962, 0.732, 5.424], [0.714, 1.353, 14.327], [3.407, 0.583, 10.686], [2.928, 9.92, 11.715], [9.45, 2.54, 5.672], [2.49, 1.681, 7.162], [6.379, 7.709, 12.171], [7.912, 9.303, 5.949], [5.743, 9.033, 11.494], [6.339, 9.164, 9.982], [9.066, 6.73, 6.663], [6.776, 6.19, 11.804], [4.341, 6.862, 6.959], [4.889, 5.607, 6.054], [2.221, 0.779, 14.504], [9.337, 5.275, 5.981], [9.729, 3.694, 9.206], [6.095, 10.374, 12.347], [0.046, 7.358, 6.993], [2.342, 5.446, 10.499], [9.227, 4.857, 10.196], [7.828, 9.237, 7.583], [9.566, 9.432, 23.09], [2.947, 4.755, 15.983], [1.289, 4.189, 19.02], [0.179, 0.682, 22.81], [6.898, 7.682, 24.181], [5.746, 2.432, 24.62], [4.307, 2.43, 23.1], [2.938, 9.424, 24.562], [9.196, 9.401, 20.956], [0.494, 5.932, 24.626], [5.839, 9.823, 17.494], [5.747, 5.935, 24.62], [1.587, 5.986, 20.687], [9.298, 2.404, 20.832], [6.898, 4.183, 24.186], [2.937, 5.927, 24.574], [4.005, 9.446, 20.945], [0.18, 4.18, 22.813], [9.563, 2.432, 23.092], [2.654, 7.755, 20.537], [2.901, 0.68, 22.615], [5.427, 4.18, 22.804], [2.938, 2.422, 24.579], [6.474, 7.615, 18.946], [9.565, 5.932, 23.089], [1.554, 2.396, 20.708], [0.494, 2.429, 24.63], [6.798, 2.6, 20.622], [7.01, 2.256, 17.634], [0.316, 6.084, 17.149], [8.107, 9.078, 16.467], [5.367, 2.641, 19.08], [0.189, 5.915, 19.186], [6.694, 9.321, 20.645], [0.132, 2.553, 19.231], [5.428, 7.678, 22.794], [4.309, 5.928, 23.099], [2.904, 7.668, 22.614], [8.185, 2.436, 24.558], [7.896, 7.644, 20.472], [2.359, 10.264, 15.766], [4.057, 5.983, 21.045], [1.646, 7.677, 24.199], [1.645, 4.177, 24.206], [8.154, 4.182, 22.601], [1.317, 7.846, 18.965], [5.289, 5.994, 19.464], [8.154, 0.686, 22.601], [6.895, 0.683, 24.183], [9.354, 5.929, 20.883], [2.584, 0.57, 20.444], [8.185, 9.433, 24.55], [2.693, 4.154, 20.515], [9.232, 4.206, 18.841], [10.42, 9.435, 19.35], [2.902, 4.17, 22.622], [0.495, 9.43, 24.627], [4.311, 9.428, 23.092], [4.025, 7.576, 18.996], [1.647, 0.678, 24.201], [10.319, 7.145, 14.943], [0.182, 7.683, 22.805], [7.999, 4.224, 20.471], [5.747, 9.432, 24.613], [8.186, 5.936, 24.553], [3.237, 9.967, 18.572], [8.156, 7.68, 22.598], [0.921, 0.66, 19.053], [1.412, 9.451, 20.863], [5.425, 0.682, 22.798], [7.591, 0.679, 20.524], [9.291, 7.477, 16.667], [10.244, 2.58, 15.472], [7.954, 5.993, 16.831], [4.103, 4.362, 19.089], [0.406, 2.521, 17.116], [9.026, 1.06, 15.971], [5.689, 0.685, 19.569], [0.55, 4.31, 14.919], [4.189, 2.407, 17.37], [6.794, 5.922, 20.845], [8.565, 3.557, 15.606], [8.007, 1.94, 13.19], [9.244, 7.633, 18.869], [5.269, 9.263, 19.109], [7.431, 4.19, 16.924], [2.121, 9.03, 17.166], [3.094, 2.083, 14.849], [4.076, 3.37, 15.826], [0.243, 9.151, 17.18], [5.808, 4.316, 16.054], [7.619, 0.333, 16.872], [6.586, 4.453, 18.812], [5.226, 2.983, 13.761], [2.444, 7.495, 16.25], [6.451, 0.759, 15.269], [6.432, 1.357, 13.535], [1.274, 6.02, 15.267], [8.602, 0.281, 18.775], [4.02, 2.371, 20.768]]}, "structure_after_r2SCAN": {"cell_angstrom": [10.5, 10.5, 30.0], "elements": "O O O O O Si Si O Si Si Si O Si Si O O O Si O Si Si O O Si Si Si O O O O O Si O O O O O O O O Si O O O Si O O O O O O O O Si O O O Si Si O Si Si Si O Si O Si O O O O O Hf O O O Hf O Hf O O O O O O O Hf O O O Hf Hf O O O O Hf O O O O O O Hf Hf O Hf O Hf O O Hf O O Hf Hf O O Hf O Hf O Hf O Hf O Hf O O Hf O Hf O O Hf O O O O O O O Hf Hf Nb O O O O O O O O O O O Nb Nb Nb O Nb O O Nb O O O O Nb Nb O O", "tags": "1010110000001111001011010011000100110011101000010101110010110100101101102112222212121122122122212121111111122221112221122112111222121212212112111111111111111111111111111111", "positions_angstrom": [[10.044, 7.388, 10.96], [6.463, 9.793, 5.37], [8.32, 5.89, 12.32], [7.145, 3.904, 5.751], [5.694, 5.045, 12.311], [9.358, 0.766, 9.154], [5.062, 9.721, 6.208], [4.737, 3.018, 6.294], [2.286, 0.317, 6.288], [1.471, 7.931, 7.557], [6.609, 5.971, 8.644], [3.157, 4.156, 8.024], [2.077, 5.298, 12.076], [9.672, 5.844, 11.397], [1.251, 8.107, 9.135], [3.16, 4.133, 12.517], [5.326, 6.929, 8.269], [5.747, 4.28, 6.486], [2.26, 6.326, 13.315], [3.699, 2.698, 7.484], [0.376, 8.668, 10.362], [4.886, 2.614, 11.243], [3.79, 0.089, 5.652], [4.722, 3.765, 12.404], [8.681, 3.822, 6.319], [6.807, 9.943, 8.638], [9.932, 9.933, 9.915], [4.121, 8.728, 11.431], [4.597, 8.189, 6.099], [6.177, 4.528, 8.037], [0.676, 4.201, 8.663], [3.814, 1.969, 10.165], [8.748, 3.639, 7.939], [8.982, 10.395, 5.431], [0.451, 5.084, 12.055], [6.781, 5.959, 10.204], [1.889, 9.407, 7.0], [8.011, 6.479, 7.923], [9.771, 2.187, 9.851], [7.715, 0.705, 9.14], [2.158, 4.248, 9.317], [4.516, 2.015, 8.703], [3.014, 0.051, 13.055], [9.978, 0.842, 7.647], [9.97, 1.032, 6.032], [5.452, 10.163, 7.748], [8.366, 7.775, 5.608], [2.461, 2.865, 10.133], [2.732, 6.909, 7.305], [1.477, 9.224, 11.419], [0.962, 0.732, 5.424], [0.796, 1.232, 14.062], [3.355, 0.479, 10.52], [2.955, 9.839, 11.607], [9.45, 2.54, 5.672], [2.49, 1.681, 7.162], [6.358, 7.626, 12.161], [7.912, 9.303, 5.949], [5.739, 8.929, 11.429], [6.383, 9.083, 9.942], [9.066, 6.73, 6.663], [6.797, 6.12, 11.795], [4.341, 6.862, 6.959], [4.889, 5.607, 6.054], [2.317, 0.735, 14.338], [9.337, 5.275, 5.981], [9.731, 3.685, 9.203], [6.066, 10.275, 12.26], [0.046, 7.358, 6.993], [2.392, 5.44, 10.433], [9.236, 4.845, 10.195], [7.828, 9.237, 7.583], [9.723, 9.337, 22.815], [3.123, 4.723, 15.814], [1.439, 4.101, 18.761], [0.336, 0.587, 22.536], [7.054, 7.587, 23.906], [5.903, 2.337, 24.345], [4.464, 2.335, 22.826], [3.095, 9.328, 24.288], [9.352, 9.312, 20.688], [0.651, 5.837, 24.351], [6.014, 9.724, 17.241], [5.904, 5.84, 24.345], [1.753, 5.903, 20.412], [9.46, 2.308, 20.55], [7.055, 4.088, 23.911], [3.094, 5.832, 24.299], [4.176, 9.349, 20.682], [0.336, 4.085, 22.539], [9.72, 2.337, 22.818], [2.834, 7.673, 20.268], [3.058, 0.585, 22.34], [5.583, 4.085, 22.529], [3.095, 2.328, 24.304], [6.657, 7.52, 18.677], [9.722, 5.837, 22.814], [1.71, 2.305, 20.437], [0.651, 2.334, 24.355], [6.959, 2.513, 20.381], [7.221, 2.163, 17.418], [0.511, 6.019, 16.909], [8.27, 9.016, 16.169], [5.544, 2.552, 18.824], [0.356, 5.834, 18.936], [6.854, 9.222, 20.389], [0.297, 2.453, 18.962], [5.585, 7.583, 22.52], [4.466, 5.833, 22.825], [3.061, 7.573, 22.34], [8.342, 2.341, 24.283], [8.059, 7.557, 20.204], [2.471, 10.206, 15.576], [4.22, 5.905, 20.765], [1.803, 7.582, 23.924], [1.802, 4.082, 23.931], [8.311, 4.087, 22.326], [1.502, 7.771, 18.697], [5.461, 5.911, 19.198], [8.311, 0.591, 22.326], [7.052, 0.588, 23.909], [9.517, 5.826, 20.607], [2.754, 0.484, 20.173], [8.342, 9.338, 24.276], [2.854, 4.06, 20.238], [9.376, 4.105, 18.536], [10.583, 9.359, 19.094], [3.059, 4.075, 22.347], [0.652, 9.335, 24.352], [4.468, 9.333, 22.817], [4.198, 7.497, 18.722], [1.804, 0.583, 23.927], [10.476, 7.06, 14.707], [0.339, 7.588, 22.53], [8.158, 4.131, 20.202], [5.903, 9.337, 24.338], [8.343, 5.841, 24.278], [3.43, 9.891, 18.337], [8.313, 7.585, 22.323], [1.102, 0.568, 18.775], [1.578, 9.365, 20.593], [5.581, 0.587, 22.524], [7.754, 0.591, 20.264], [9.446, 7.442, 16.398], [10.43, 2.528, 15.213], [8.152, 5.917, 16.603], [4.272, 4.274, 18.827], [0.583, 2.414, 16.856], [9.176, 1.002, 15.716], [5.872, 0.598, 19.32], [0.771, 4.232, 14.711], [4.35, 2.264, 17.162], [6.954, 5.834, 20.585], [8.743, 3.481, 15.353], [7.991, 1.892, 12.905], [9.423, 7.551, 18.613], [5.454, 9.173, 18.85], [7.644, 4.118, 16.71], [2.292, 8.941, 16.957], [3.089, 2.085, 14.735], [4.216, 3.303, 15.664], [0.402, 9.055, 16.94], [5.977, 4.217, 15.92], [7.795, 0.276, 16.623], [6.759, 4.362, 18.577], [5.248, 2.944, 13.722], [2.652, 7.44, 16.015], [6.579, 0.732, 15.07], [6.445, 1.306, 13.345], [1.449, 5.966, 15.115], [8.776, 0.182, 18.512], [4.176, 2.274, 20.493]]}, "run_times": ["melt and quench of 2 cells with the learned potential PET-MAD, 64 runs (172 atoms): 2,460 to 5,323 s each on 4 vCPUs (AMD EPYC, Intel Xeon).", "r²SCAN relaxation, 128 runs (172 atoms): 103 to 619 s each on 16 vCPUs (AMD EPYC, Intel Xeon).", "HSE06 single point, 4 runs (172 atoms): 422 to 573 s each on 16 vCPUs (AMD EPYC)."]}